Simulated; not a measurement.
{"material": "amorphous Al₃₉Si₃₁Hf₂₁Zr₉ oxynitride with 50% N", "nominal_atomic_percent": {"Al": 15.96, "Hf": 8.59, "N": 29.54, "O": 29.54, "Si": 12.68, "Zr": 3.68}, "how_its_cells_were_made": "The learned potential PET-MAD-S 1.6 cooled 6 melts of about 103 atoms (starting temperature 4100 to 4400 K) at 91 to 97 K/ps, with its pressure corrected to DFT's, to 45% of their starting temperature, and then to 300 K in a few ps. VASP, in r²SCAN+rVV10 without spin, then relaxed each glass's atoms and volume at 0 K. Springs kept the hot anions from pairing. So fast a quench leaves more disorder than a real glass has, and the composition may really crystallise or unmix.", "cell": "Number 5 of 6. One cell's values scatter about the glass's.", "atoms_in_the_cell": {"Al": 17, "Hf": 9, "N": 31, "O": 31, "Si": 13, "Zr": 4}, "structure": {"method": "A learned potential's quench, last relaxed in r²SCAN+rVV10 by our DFT code.", "cubic_cell_side_angstrom": 10.776, "positions_angstrom": {"Al": [[2.17, 9.26, 3.03], [8.87, 4.2, 7.94], [2.31, 6.32, 3.19], [4.78, 2.7, 6.75], [4.65, 4.15, 3.71], [2.91, 1.34, 8.07], [0.77, 5.97, 8.9], [7.0, 2.8, 2.11], [9.89, 9.94, 3.84], [0.02, 7.83, 1.1], [1.14, 10.36, 6.07], [3.79, 6.86, 8.25], [8.25, 5.5, 2.2], [1.32, 3.15, 0.31], [7.17, 8.12, 7.26], [2.83, 6.77, 0.23], [2.85, 4.96, 6.19]], "Hf": [[2.47, 7.9, 5.93], [10.35, 0.08, 1.09], [3.56, 0.71, 4.3], [7.13, 10.08, 1.92], [1.49, 9.08, 9.09], [5.41, 7.47, 2.44], [0.19, 1.61, 9.04], [0.02, 2.16, 5.88], [9.07, 9.39, 9.44]], "N": [[1.2, 0.98, 7.25], [8.48, 3.76, 1.63], [0.37, 9.33, 2.34], [2.8, 4.7, 4.03], [1.96, 2.48, 9.46], [6.9, 6.67, 6.14], [6.42, 8.65, 3.56], [0.69, 8.75, 6.89], [9.64, 1.4, 2.75], [7.43, 7.92, 9.28], [3.36, 3.69, 7.31], [10.58, 2.09, 0.38], [0.07, 10.45, 9.82], [8.74, 9.67, 0.71], [9.65, 6.32, 1.3], [1.42, 5.97, 6.93], [0.5, 3.88, 2.26], [2.43, 9.74, 4.87], [5.42, 3.84, 1.89], [7.2, 2.58, 3.92], [0.29, 4.14, 5.08], [0.04, 7.71, 9.88], [5.6, 8.95, 0.84], [4.07, 6.42, 6.38], [8.18, 4.29, 6.24], [1.48, 6.54, 1.55], [2.64, 5.89, 9.38], [6.82, 6.17, 1.17], [8.04, 10.53, 3.93], [6.5, 9.67, 6.47], [5.49, 4.07, 5.46]], "O": [[4.94, 7.31, 9.45], [3.03, 8.39, 7.79], [8.14, 0.23, 8.71], [8.9, 1.81, 5.52], [3.13, 10.49, 2.22], [6.82, 1.15, 1.54], [5.47, 9.92, 9.32], [10.71, 0.2, 5.01], [8.9, 8.54, 7.37], [2.86, 10.69, 9.27], [4.7, 1.8, 8.43], [2.92, 3.57, 0.94], [7.82, 4.53, 9.31], [6.52, 2.09, 6.64], [9.85, 5.59, 8.5], [3.98, 2.37, 3.15], [4.19, 6.12, 1.17], [9.73, 6.47, 6.0], [0.53, 4.72, 10.56], [5.24, 4.5, 10.09], [1.61, 2.12, 4.29], [5.4, 0.12, 4.29], [8.24, 5.75, 3.9], [4.34, 1.48, 0.54], [3.28, 7.8, 3.2], [10.0, 2.83, 7.77], [2.68, 8.55, 10.76], [1.14, 6.78, 4.52], [5.23, 5.96, 3.91], [9.65, 8.51, 4.75], [3.77, 1.29, 6.19]], "Si": [[0.41, 5.72, 5.62], [5.94, 8.45, 9.98], [8.21, 5.78, 5.48], [6.6, 9.85, 4.75], [1.38, 3.67, 3.82], [5.51, 5.16, 0.75], [7.1, 3.19, 5.51], [10.0, 8.21, 6.25], [0.29, 5.34, 1.29], [4.15, 2.7, 1.54], [5.49, 5.88, 5.57], [9.85, 2.82, 1.8], [8.43, 1.42, 4.0]], "Zr": [[3.51, 3.88, 9.28], [8.49, 6.15, 10.09], [3.93, 10.32, 0.22], [6.34, 0.4, 7.9]]}}, "density": {"method": "The volume that VASP's r²SCAN+rVV10 gave after the learned potential's quench.", "known_error": "It was 4% from the measured density (root mean square) in 45 oxide glasses and dense films.", "g_per_cm3": 4.94}, "thermal_conductivity": {"method": "Calculated by the harmonic theory of Allen and Feldman, in r²SCAN+rVV10 without spin, by our plane-wave PAW DFT code. That relaxed the cell's atoms again at its volume, to 0.003 eV/Å, and found its force constants by perturbation theory, at 500 eV and Γ. They were interpolated to 4×4×4 wavevectors, with the long-ranged forces of the Born charges. A mode's diffusivity sums its couplings to the others by the heat flux, and we gave that sum's delta function a Gaussian's standard deviation of 1.4 meV, which is four spacings of the lower half of the modes. The modes have Bose–Einstein statistics, and the structure is frozen at every temperature. Anharmonicity, the long free paths of sound waves, any electrons' heat and a film's interfaces are left out.", "known_error": "It usually reads low, and it failed its check on films. For about 55 bulk oxide glasses at room temperature, it gave a median 0.8 of the measured value, and 0.65 to 1.1 for eight in ten. About a quarter of those were measured as diffusivities, which we multiplied by our own heat capacities. For 19 oxide and nitride films the median was 0.8 too, but that range was 0.5 to 1.6, and it predicted the changes between one laboratory's films no better than assuming none. In–Zn and In–Ga–Zn oxides read 0.45 to 0.75, and no oxide of Hf or Zr could be checked. Other temperatures are nearly unchecked, and the cold values can be much lower still, as Si₃N₄'s was at 100 K.", "at_300_k_w_per_m_k": 0.871, "along_x_y_and_z_at_300_k_w_per_m_k": [0.935, 0.836, 0.842], "by_temperature_w_per_m_k": {"100 K": 0.357, "150 K": 0.539, "200 K": 0.682, "250 K": 0.79, "300 K": 0.871, "400 K": 0.979, "500 K": 1.04, "600 K": 1.08}}, "dielectric_response": {"method": "Perturbation theory in r²SCAN+rVV10 by our DFT code, on a shifted 2×2×2 mesh, with the ions' part from the harmonic modes at Γ. One soft mode can dominate that part in a cell.", "known_error": "These weren't themselves checked against measurements. In 356 oxide cells both constants were a median 2% above those of a method in VASP, whose static constant erred by about 25% against measured oxides. That one was 1.6 to 1.8 times too high for five of nine films with much La or Zr, and only 0.4 to 0.6 of the four highest measured constants, those of Nb₂O₅, SrTa₂O₆, LaLuO₃ and a bismuth borate.", "electronic_dielectric_constant": 4.19, "static_dielectric_constant": 14.0, "mean_born_charges_e": {"Al": 2.8, "Hf": 4.48, "N": -2.63, "O": -2.23, "Si": 3.35, "Zr": 4.77}}, "run_times": ["r²SCAN+rVV10 relaxation, perturbation theory with a field and Allen–Feldman sums in our DFT code (105 atoms): 551 s on 16 vCPUs (AMD EPYC)."]}